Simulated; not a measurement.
{"title": "HCl breaking the Si–Si back bond of (*GeH)(*Si)₂Si(OH), on Si₀.₅Ge₀.₅(100), with OH on each dimer's Si and H on its Ge, on alternate sides of the row, at site 6", "sort": "cleavage of a back bond", "process": "chemical etching, by neutral molecules or atoms in a vacuum, with no ions, light or solvent", "equation": "(*GeH)(*Si)₂Si(OH) + HCl(g) → (*GeH)(*Si)SiCl(OH) + *SiH", "notation": "A star marks an atom that is bound to the rest of the solid, a dot a dangling bond, and (g) one molecule or atom in the gas.", "surface": "Si₀.₅Ge₀.₅(100), with OH on each dimer's Si and H on its Ge, on alternate sides of the row.", "molecules": ["HCl, hydrogen chloride"], "series": [{"series": "A molecule breaks one of a surface atom's bonds (the proton's relay: none; the surface: Si₀.₅Ge₀.₅(100), with OH on each dimer's Si and H on its Ge, on alternate sides of the row; the site: 6; the bond: to *Si (a back bond); the atom's end groups: (OH); the atom's bonds to the solid: 3)", "what_changes": "the etchant", "here": "HCl"}, {"series": "A molecule breaks one of a surface atom's bonds (the etchant: HCl; the proton's relay: none; the surface: Si₀.₅Ge₀.₅(100), with OH on each dimer's Si and H on its Ge, on alternate sides of the row; the site: 6; the atom's end groups: (OH); the atom's bonds to the solid: 3; the kind of bond: one to the solid)", "what_changes": "the bond", "here": "to *Si (a back bond)"}, {"series": "A molecule breaks one of a surface atom's bonds (the etchant: HCl; the proton's relay: none; the atom's end groups: (OH); the atom's bonds to the solid: 3; the kind of bond: one to the solid)", "what_changes": "the surface and its site, and where an atom has unlike bonds the one that breaks", "here": "Si₀.₅Ge₀.₅(100), with OH on each dimer's Si and H on its Ge, on alternate sides of the row; site 6; (*GeH)(*Si)₂Si(OH); bond to *Si (a back bond)"}], "method": {"slab": "The slab was cut from the bulk crystal, with 7 atomic layers and an H-capped back. The lowest 2 layers and their H are held. The best arrangements from annealing with the learned potential PET-MAD-S were at most 0.01 eV lower in DFT. For this record DFT relaxed all but the 32 held atoms of the slab's 84 (Ge₂₈Si₂₈H₂₄O₄), in a periodic cell of 11.07 by 11.07 Å at 90° (1.22 nm²) that is 27.5 Å high.", "dft": "Plane-wave PAW DFT, with a cutoff of 540 eV (around which the plane waves fade out), a 2×2 mesh of k-points shifted from Γ by 0.5 and 0.5 of a step, Gaussian smearing of 0.01 eV and a dipole correction. Each gas is one molecule in a box, at the same cutoff. Structures were converged on r²SCAN+rVV10's own forces, to 0.03 eV/Å unless a doubt says otherwise, by our optimiser, in which a learned potential only chooses the next point. Each energy is then a single point with a search for lower electronic states, magnetic ones included. The values in HSE06-D3(BJ), rev-vdW-DF2, RPBE and ωB97M-V are such single points on r²SCAN+rVV10's structures, and not those methods' own minima or saddles. RPBE has no dispersion term, so can put a state that dispersion binds, as it does a large adsorbed molecule, far too high.", "search": "Paths were searched with the potential PET-MAD (PET-MAD-S 1.6, learned from r²SCAN without spin), with D3(BJ) added. From 2 choices of reacting atoms it relaxed 163 poses with the bonds half made, tried to climb from 15 of them to saddles, and drove the bonds from 42 other starts, and found 1 path. 3 of the lowest paths were then tried in DFT. Each saddle has a negative curvature in DFT, and was followed down on both sides. A lower path, or another reaction altogether, may exist. Any barrier between the gas and the path's start wasn't searched for in DFT. Beside those counts, a second search from 28 new starts, with another learned potential, offered DFT two further paths. The lowest product was also sought by a second search, from new starts. ", "zero_point_terms": "They are harmonic, from the vibrations of 13 atoms at and around the reacting bonds, with all the others held.", "warnings": "The optimiser's points go through the program's interface for dynamics, which can warn of a trajectory's energy whenever the search jumps to an unrelated structure. A real change of electronic state at a given structure shows against its single point, and is then listed as a doubt."}, "known_errors": ["Where 17 saddles from the same search were set against experiments, mostly for small molecules on silicon and metals, r²SCAN+rVV10's energy from the gas was off by 0.38 eV on average (70% of their mean size), and too low in 16. Against seven measured activation energies of eliminations from silanes, halodisilanes and germanes in the gas, r²SCAN+rVV10 with zero-point terms was off by 0.18 eV on average (8%), and missed our mark on the changes between like reactions (0.28 eV off, or about 100% of their mean size). On those molecules ωB97M-V (7%) and CCSD(T) (5%) met our marks. The highest step of one atom's removal didn't predict the measured activation energies of eight whole etches of Si and SiO₂, and missed our mark. Three of those, all by halogens or their atoms, had a stage for which no path to a stable product was found, and the other five were off by 0.8 eV on average (about 80%).", "In a random 44 steps with a whole barrier, a harder search from another seed moved that by a mean 0.04 eV (3%), and lowered no highest saddle by over 0.05 eV, but in two it found only a barrier 0.3 or 0.5 eV (5 or 48%) higher. Of eight with a partial or stray path, it lowered one by 1.05 eV (75% of those barriers' mean). Of 11 with no barrier, it gave a saddle in one. ", "Energies are electronic ones, extrapolated to no smearing, with no zero-point, thermal or entropy terms and no spin–orbit coupling. They hold for this slab and coverage, and the slab's size wasn't varied for this case."], "doubts": ["The alloy is one random arrangement, with each layer half Ge and every dimer Si–Ge, whereas Ge gathers at a real face."], "reacting_bonds": {"mechanism_searched": "The reacting Si atom gains Cl, and the Si atom from which it parts gains H.", "site_and_mechanism": "directly", "bonds_to_form": ["Si55–Cl85", "Si47–H86"], "bonds_to_break": ["Cl85–H86", "Si55–Si47"]}, "outcome": "Two saddles were found on the path. On the way other bonds change, and later change back (in intermediate 1, Si55–H86 formed). ", "values": [{"quantity": "barrier", "definition": "The energy of saddle 1 less that of the adsorbed complex. It's the path's largest rise from a minimum to a later saddle. The path itself starts 0.18 eV above the latter, and no barrier between those two was calculated. Each method takes its own largest such value, among the sound states that it calculated, so in HSE06-D3(BJ) and RPBE it's from the adsorbed complex to saddle 2.", "eV": {"r²SCAN+rVV10": 0.89, "HSE06-D3(BJ)": 1.04, "rev-vdW-DF2": 0.86, "RPBE": 1.22, "ωB97M-V": 1.11}, "agreement": "The slab's 4 methods with dispersion span 0.25 eV, or 28% of r²SCAN+rVV10's value.", "zero_point_term_to_add_eV": {"r²SCAN+rVV10": -0.08}}, {"quantity": "saddle's energy from the gas", "definition": "The energy of saddle 1 less that of the reactants apart. It's negative where the saddle lies below the gas's level. Each method takes its own largest such value, among the sound states that it calculated, so in HSE06-D3(BJ) and RPBE it's from the reactants apart to saddle 2.", "eV": {"r²SCAN+rVV10": 0.42, "HSE06-D3(BJ)": 0.54, "rev-vdW-DF2": 0.4, "RPBE": 1.08, "ωB97M-V": 0.69}, "agreement": "The slab's 4 methods with dispersion agree on the sign, and span 0.29 eV, or 69% of r²SCAN+rVV10's value. RPBE, without dispersion, has the same sign as r²SCAN+rVV10.", "zero_point_term_to_add_eV": {"r²SCAN+rVV10": -0.03}}, {"quantity": "reverse barrier", "definition": "The energy of saddle 1 less that of the path's end. It's the largest such rise on the way back from the path's end. Each method takes its own largest such value, among the sound states that it calculated, so in RPBE it's from the path's end to saddle 2.", "eV": {"r²SCAN+rVV10": 0.76, "HSE06-D3(BJ)": 0.79, "rev-vdW-DF2": 0.64, "RPBE": 0.78, "ωB97M-V": 1.12}, "agreement": "The slab's 4 methods with dispersion span 0.48 eV, or 63% of r²SCAN+rVV10's value.", "zero_point_term_to_add_eV": {"r²SCAN+rVV10": -0.09}}, {"quantity": "largest rise", "definition": "Each method's own largest rise from one state to a later one, between the reactants and the products, among the states that it calculated. In r²SCAN+rVV10 it's from the adsorbed complex to saddle 1.", "eV": {"r²SCAN+rVV10": 0.89, "HSE06-D3(BJ)": 1.04, "rev-vdW-DF2": 0.86, "RPBE": 1.22, "ωB97M-V": 1.11}, "agreement": "The slab's 4 methods with dispersion span 0.25 eV, or 28% of r²SCAN+rVV10's value.", "zero_point_term_to_add_eV": {"r²SCAN+rVV10": -0.08}}, {"quantity": "adsorption energy", "definition": "The energy of the adsorbed complex less that of the reactants apart. It's negative where the gas binds, before it reacts. Only places near the reacting sites were searched.", "eV": {"r²SCAN+rVV10": -0.47, "HSE06-D3(BJ)": -0.5, "rev-vdW-DF2": -0.45, "RPBE": -0.14, "ωB97M-V": -0.42}, "agreement": "The slab's 4 methods with dispersion agree on the sign, and span 0.08 eV, or 17% of r²SCAN+rVV10's value. RPBE, without dispersion, has the same sign as r²SCAN+rVV10.", "zero_point_term_to_add_eV": {"r²SCAN+rVV10": 0.05}}, {"quantity": "reaction energy", "definition": "The energy of the path's end less that of the reactants apart. It's negative where the step releases energy. The product is the minimum in which this path ends, and may not be the lowest.", "eV": {"r²SCAN+rVV10": -0.34, "HSE06-D3(BJ)": -0.25, "rev-vdW-DF2": -0.23, "RPBE": 0.3, "ωB97M-V": -0.42}, "agreement": "The slab's 4 methods with dispersion agree on the sign, and span 0.19 eV, or 56% of r²SCAN+rVV10's value. RPBE, without dispersion, has the opposite sign to r²SCAN+rVV10.", "zero_point_term_to_add_eV": {"r²SCAN+rVV10": 0.06}}, {"quantity": "reaction energy to the lowest product found", "definition": "The same equation's energy, to the lowest product of a separate search over sites and conformers, which a learned potential proposed and DFT relaxed. No path to that product is given. This case's series take this value. Its route or site: directly. In it Si48 is bonded to H86, Si35, Si40 and Ge56; Si55 is bonded to O82, Cl85, Si47 and Ge54; Cl85 is bonded to Si55; H86 is bonded to Si48.", "eV": {"r²SCAN+rVV10": -0.67, "HSE06-D3(BJ)": -0.59, "rev-vdW-DF2": -0.6, "RPBE": -0.07, "ωB97M-V": -0.75}, "agreement": "The slab's 4 methods with dispersion agree on the sign, and span 0.16 eV, or 24% of r²SCAN+rVV10's value. RPBE, without dispersion, has the same sign as r²SCAN+rVV10."}], "rate_constants": {"about": "log₁₀ of rates in s⁻¹ over one saddle at one site, by harmonic transition-state theory. Each takes its method's energies, and r²SCAN+rVV10's quantum vibrations of the atoms that the zero-point terms cover, with those under 50 cm⁻¹ raised to that. The spread is that of the methods with dispersion. It isn't the whole error, since tunnelling, other paths, anharmonic motion and the other atoms' entropy are left out. None is given where a barrier is too low for the theory, or from a molecule that the method binds by under 3kT. They haven't been checked against measurements, and aren't rates of growth or etching.", "tables": [{"of": "From the gas over saddle 1. It's for a free site and an ideal gas at 1 Torr, and holds while adsorbed molecules mostly desorb again. None is given where they would mostly fill the site. In RPBE another of the path's rises is larger, so there the step can be slower than this.", "rates": [{"celsius": 25, "log10_per_second": {"r²SCAN+rVV10": -4.0, "HSE06-D3(BJ)": -5.9, "rev-vdW-DF2": -3.7, "RPBE": -14.3, "ωB97M-V": -8.6}, "spread_in_decades": 4.9}, {"celsius": 250, "log10_per_second": {"r²SCAN+rVV10": -1.2, "HSE06-D3(BJ)": -2.3, "rev-vdW-DF2": -1.0, "RPBE": -7.0, "ωB97M-V": -3.8}, "spread_in_decades": 2.8}, {"celsius": 600, "log10_per_second": {"r²SCAN+rVV10": 0.5, "HSE06-D3(BJ)": -0.2, "rev-vdW-DF2": 0.6, "RPBE": -3.0, "ωB97M-V": -1.1}, "spread_in_decades": 1.7}]}, {"of": "From the adsorbed complex over saddle 1. The molecule can desorb instead, so this doesn't rank gases by how readily they react. In RPBE another of the path's rises is larger, so there the step can be slower than this.", "rates": [{"celsius": 25, "log10_per_second": {"r²SCAN+rVV10": -1.6, "HSE06-D3(BJ)": -4.0, "rev-vdW-DF2": -1.0, "RPBE": -6.2, "ωB97M-V": -5.3}, "spread_in_decades": 4.3}, {"celsius": 250, "log10_per_second": {"r²SCAN+rVV10": 4.4, "HSE06-D3(BJ)": 3.0, "rev-vdW-DF2": 4.7, "RPBE": null, "ωB97M-V": 2.2}, "spread_in_decades": 2.5}, {"celsius": 600, "log10_per_second": {"r²SCAN+rVV10": 7.6, "HSE06-D3(BJ)": 6.8, "rev-vdW-DF2": 7.8, "RPBE": null, "ωB97M-V": 6.3}, "spread_in_decades": 1.5}]}, {"of": "Backwards from the path's end over saddle 1. In RPBE another of the path's rises is larger, so there the step can be slower than this.", "rates": [{"celsius": 25, "log10_per_second": {"r²SCAN+rVV10": 1.1, "HSE06-D3(BJ)": 0.8, "rev-vdW-DF2": 3.3, "RPBE": 1.8, "ωB97M-V": -4.8}, "spread_in_decades": 8.1}, {"celsius": 250, "log10_per_second": {"r²SCAN+rVV10": 6.2, "HSE06-D3(BJ)": 6.0, "rev-vdW-DF2": 7.5, "RPBE": 6.6, "ωB97M-V": 2.8}, "spread_in_decades": 4.7}, {"celsius": 600, "log10_per_second": {"r²SCAN+rVV10": 8.9, "HSE06-D3(BJ)": 8.8, "rev-vdW-DF2": 9.7, "RPBE": 9.2, "ωB97M-V": 6.9}, "spread_in_decades": 2.8}]}]}, "states": {"about": "All of these are r²SCAN+rVV10's, unless a key names another method. An atom's number is its place in the cell, and a bonded neighbour is any atom within about 1.3 times the sum of the covalent radii, which at a saddle can be a mere contact. Energies count from the surface before the step, with any arriving gas far away. An imaginary wavenumber is from DFT's curvature along a direction that the optimiser's model gave, so its size is a lower limit. Stiff vibrations are the harmonic ones above 1300 cm⁻¹, of the atoms around the reacting bonds alone. Bader's charges are left out where their basins were doubtful, and on a slab with covalent bonds between like atoms, where their signs can mislead. Löwdin's are on another scale, and are too positive by the electrons that their orbitals miss, as their mean shows. A slab's gap and edges are those of the whole thin slab at its k-points, surface states and underside included, so they aren't the material's own. Those points omit Γ, so they can overstate even the slab's gap, and serve only to compare states. Where a molecule has no bound empty level, its LUMO is a state of its box. The dipole is the whole cell's, and is positive where its positive end is on top.", "in_order": [{"state": "the surface before the step", "is": "a minimum", "lengths_Å": {"Si55–Si47": 2.35}, "stiff_vibrations_per_cm": [2036, 2044, 3829], "bonded_neighbours_Å": {"Si47": "Si55 2.35, Ge38 2.39, Ge50 2.40, Ge39 2.41", "Si55": "O82 1.66, Si47 2.35, Si48 2.37, Ge54 2.47"}, "loewdin_charges_e": {"Si47": 0.08, "Si55": 0.65, "mean of all atoms": 0.04}, "gap_eV": {"r²SCAN+rVV10": 1.48, "HSE06-D3(BJ)": 1.89}, "band_edges_from_the_vacuum_eV": {"r²SCAN+rVV10": {"highest_filled": -4.72, "lowest_empty": -3.24}, "HSE06-D3(BJ)": {"highest_filled": -4.98, "lowest_empty": -3.09}}, "dipole_e_Å": 0.23}, {"state": "the arriving gas", "is": "a molecule of HCl", "lengths_Å": {"Cl85–H86": 1.28}, "stiff_vibrations_per_cm": [2974], "bonded_neighbours_Å": {"Cl85": "H86 1.28", "H86": "Cl85 1.28"}, "loewdin_charges_e": {"Cl85": -0.19, "H86": 0.28, "mean of all atoms": 0.05}, "homo_lumo_gap_eV": {"r²SCAN+rVV10": 7.77, "HSE06-D3(BJ)": 8.29}}, {"state": "the adsorbed complex", "is": "a minimum off the path, the lowest that was found with the gas whole, which may lie at another site", "energy_eV": -0.47, "lengths_Å": {"Cl85–H86": 1.33, "H86–O82": 1.66, "Cl85–H80": 2.32}, "stiff_vibrations_per_cm": [2033, 2062, 2290, 3812], "bonded_neighbours_Å": {"H80": "O79 0.97", "O82": "H83 0.96, Si55 1.69", "Cl85": "H86 1.33", "H86": "Cl85 1.33"}, "loewdin_charges_e": {"H80": 0.41, "O82": -0.72, "Cl85": -0.25, "H86": 0.27, "mean of all atoms": 0.04}, "gap_eV": {"r²SCAN+rVV10": 1.47, "HSE06-D3(BJ)": 1.88}, "dipole_e_Å": 0.05}, {"state": "the path's start", "is": "a minimum", "energy_eV": -0.29, "lengths_Å": {"Si55–Cl85": 4.24, "Si47–H86": 3.55, "Cl85–H86": 1.3, "Si55–Si47": 2.37}}, {"state": "saddle 1", "is": "a saddle", "energy_eV": 0.42, "lengths_Å": {"Si55–Cl85": 3.43, "Si47–H86": 1.67, "Cl85–H86": 1.88, "Si55–Si47": 2.64}, "angles_deg": {"H86–Cl85–Si55": 25, "Si47–Si55–Cl85": 64, "Cl85–H86–Si47": 133, "Si55–Si47–H86": 45}, "imaginary_wavenumber_per_cm": 543, "stiff_vibrations_per_cm": [1371, 2071, 2078, 3525], "bonded_neighbours_Å": {"Si47": "H86 1.67, Ge50 2.39, Ge38 2.41, Ge39 2.42, Si55 2.64", "Si55": "O82 1.63, H86 1.89, Si48 2.37, Si47 2.64, Ge54 2.44", "Cl85": "none", "H86": "Si47 1.67, Si55 1.89"}, "loewdin_charges_e": {"Si47": 0.18, "Si55": 0.76, "Cl85": -0.49, "H86": 0.07, "mean of all atoms": 0.04}, "gap_eV": {"r²SCAN+rVV10": 1.47, "HSE06-D3(BJ)": 1.88}, "dipole_e_Å": -0.23}, {"state": "intermediate 1", "is": "a minimum", "energy_eV": 0.14, "lengths_Å": {"Si55–Cl85": 3.63, "Si47–H86": 1.58, "Cl85–H86": 2.78, "Si55–Si47": 3.14}, "other_bonds_since_the_reactants": "Si55–H86 formed"}, {"state": "saddle 2", "is": "a saddle", "energy_eV": 0.42, "lengths_Å": {"Si55–Cl85": 2.8, "Si47–H86": 1.6, "Cl85–H86": 2.62, "Si55–Si47": 3.11}, "angles_deg": {"H86–Cl85–Si55": 34, "Si47–Si55–Cl85": 60, "Cl85–H86–Si47": 86, "Si55–Si47–H86": 14}, "imaginary_wavenumber_per_cm": 124, "stiff_vibrations_per_cm": [1894, 2060, 2069, 3702], "bonded_neighbours_Å": {"Si47": "H86 1.60, Ge50 2.37, Ge38 2.39, Ge39 2.39", "Si55": "H86 1.61, O82 1.63, Si48 2.36, Ge54 2.45", "Cl85": "none", "H86": "Si47 1.60, Si55 1.61"}, "loewdin_charges_e": {"Si47": 0.37, "Si55": 0.88, "Cl85": -0.56, "H86": -0.12, "mean of all atoms": 0.04}, "gap_eV": {"r²SCAN+rVV10": 1.55, "HSE06-D3(BJ)": 1.96}, "dipole_e_Å": -0.08}, {"state": "the path's end", "is": "a minimum", "energy_eV": -0.34, "lengths_Å": {"Si55–Cl85": 2.1, "Si47–H86": 1.49, "Cl85–H86": 2.59, "Si55–Si47": 3.6}, "stiff_vibrations_per_cm": [2053, 2056, 2143, 3818], "bonded_neighbours_Å": {"Si47": "H86 1.49, Ge38 2.35, Ge39 2.37, Ge50 2.38", "Si55": "O82 1.66, Cl85 2.10, Si48 2.43, Ge54 2.44", "Cl85": "Si55 2.10", "H86": "Si47 1.49"}, "loewdin_charges_e": {"Si47": 0.24, "Si55": 0.87, "Cl85": -0.27, "H86": -0.1, "mean of all atoms": 0.04}, "gap_eV": {"r²SCAN+rVV10": 1.65, "HSE06-D3(BJ)": 2.06}, "dipole_e_Å": 0.13}]}, "structures": {"about": "Positions in Å of the reacting groups and the atoms that hold them, with the vacuum along +z. The minima and saddles are r²SCAN+rVV10's. The slab is periodic in its plane, so two bonded atoms may be printed a cell apart.", "the path's start": "Ge38 11.05 8.33 12.37; Ge39 8.34 11.07 12.64; Si47 9.79 9.63 13.93; Si48 12.52 12.36 13.83; Ge50 8.81 7.77 15.08; Ge54 13.36 8.86 15.11; Si55 11.61 10.58 15.10; O82 11.37 10.94 16.70; Cl85 8.32 10.92 17.76; H86 8.31 9.76 17.16", "saddle 1": "Ge38 11.11 8.34 12.40; Ge39 8.31 11.08 12.63; Si47 9.68 9.55 13.91; Si48 12.52 12.35 13.82; Ge50 8.77 7.70 15.12; Ge54 13.41 8.78 15.10; Si55 11.75 10.58 15.18; O82 11.64 10.89 16.78; Cl85 8.67 11.23 16.53; H86 9.87 10.54 15.25", "saddle 2": "Ge38 11.03 8.33 12.37; Ge39 8.31 11.13 12.61; Si47 9.57 9.51 13.84; Si48 12.55 12.36 13.89; Ge50 8.73 7.71 15.13; Ge54 13.52 8.81 15.17; Si55 11.96 10.68 15.44; O82 12.00 10.89 17.05; Cl85 9.37 11.61 15.93; H86 10.82 9.74 14.80", "the path's end": "Ge38 11.05 8.31 12.32; Ge39 8.28 11.07 12.54; Si47 9.65 9.56 13.74; Si48 12.59 12.38 14.00; Ge50 8.80 7.80 15.10; Ge54 13.45 8.73 15.20; Si55 12.32 10.80 15.82; O82 13.48 11.16 16.95; Cl85 10.58 10.88 16.98; H86 10.64 10.45 14.43"}, "run_times": ["search for the step's paths with the learned potential PET-MAD and D3(BJ) (86 atoms): 6,849 s on 16 vCPUs (AMD EPYC).", "starts for a second search with the learned potential PET-MAD and D3(BJ) (86 atoms): 303 s on 8 vCPUs (Intel Xeon).", "searches for saddles and their ends with a learned potential, and not DFT (86 atoms): 97 s on one shared H100.", "single points on a second search's paths with the learned potential PET-MAD and D3(BJ) (86 atoms): 42 s on 4 vCPUs (Intel Xeon).", "r²SCAN+rVV10 relaxation, with the learned potential PET-MAD choosing the steps, 9 runs (84 to 86 atoms): 63 to 287 s each on 16 vCPUs (AMD EPYC, AMD EPYC 9755, Intel Xeon).", "r²SCAN+rVV10 single point, with a search for lower electronic states, 17 runs (84 to 86 atoms): 76 to 199 s each on 16 vCPUs (AMD EPYC, AMD EPYC 9755, Intel Xeon).", "r²SCAN+rVV10 relaxation of a molecule in the DFT code, with the learned potential PET-MAD choosing the steps (2 atoms): 11 s on 8 vCPUs (AMD EPYC).", "r²SCAN+rVV10 single point of a molecule in the DFT code, with a search for lower electronic states (2 atoms): 15 s on 8 vCPUs (AMD EPYC).", "r²SCAN+rVV10 search for saddles and their ends in the DFT code, with the learned potential PET-MAD choosing the steps (86 atoms): 2,816 s on 16 vCPUs (AMD EPYC).", "search for the lowest product with the learned potential PET-MAD and D3(BJ) (86 atoms): 233 s on 16 vCPUs (AMD EPYC).", "first guesses at the step's saddles with the learned potential PET-MAD and D3(BJ) (86 atoms): 317 s on 16 vCPUs (AMD EPYC).", "relaxations with a learned potential, and not DFT (86 atoms): 12 s on one shared H100.", "checks of the proposed structures with the learned potential PET-MAD and D3(BJ) (86 atoms): 27 s on 8 vCPUs (AMD EPYC).", "rev-vdW-DF2 single point of a molecule in the DFT code, with a search for lower electronic states (2 atoms): 12 s on 8 vCPUs (AMD EPYC).", "RPBE single point of a molecule in the DFT code, with a search for lower electronic states (2 atoms): 6 s on 8 vCPUs (AMD EPYC).", "HSE06-D3(BJ) single point of a molecule in the DFT code, with a search for lower electronic states (2 atoms): 14 s on 8 vCPUs (AMD EPYC).", "ωB97M-V single point of a molecule in the DFT code, with a search for lower electronic states (2 atoms): 33 s on 8 vCPUs (AMD EPYC).", "rev-vdW-DF2 single point, with a search for lower electronic states, 2 runs (84 to 86 atoms): 62 to 90 s each on 16 vCPUs (AMD EPYC, Intel Xeon).", "RPBE single point, with a search for lower electronic states, 2 runs (84 to 86 atoms): 49 to 127 s each on 16 vCPUs (AMD EPYC, Intel Xeon).", "HSE06-D3(BJ) single point, with a search for lower electronic states (84 atoms): 725 s on 16 vCPUs (Intel Xeon).", "ωB97M-V single point, with a search for lower electronic states (84 atoms): 2,859 s on 16 vCPUs (AMD EPYC 9755).", "rev-vdW-DF2 single points on 3 structures in the DFT code, with a search for lower electronic states (86 atoms): 194 s on 16 vCPUs (AMD EPYC).", "RPBE single points on 3 structures in the DFT code, with a search for lower electronic states (86 atoms): 208 s on 16 vCPUs (AMD EPYC).", "HSE06-D3(BJ) single points on 3 structures in the DFT code, with a search for lower electronic states (86 atoms): 91 s on one H100.", "ωB97M-V single points on 3 structures in the DFT code, with a search for lower electronic states (86 atoms): 153 s on one H100.", "r²SCAN+rVV10 force constants by finite differences in the DFT code, 9 runs (84 to 86 atoms): 631 to 1,476 s each on 16 vCPUs (AMD EPYC, Intel Xeon).", "r²SCAN+rVV10 force constants by finite differences in the DFT code (2 atoms): 27 s on 8 vCPUs (AMD EPYC).", "r²SCAN+rVV10 search for a saddle and its ends in the DFT code, with the learned potential PET-MAD choosing the steps, 2 runs (86 atoms): 615 to 719 s each on 16 vCPUs (AMD EPYC 9755).", "r²SCAN+rVV10 chain of points between two minima in the DFT code, with the learned potential PET-MAD choosing the steps (86 atoms): 142 s on 16 vCPUs (AMD EPYC 9755).", "HSE06-D3(BJ) single point, with a search for lower electronic states (86 atoms): 19 s on one H100.", "ωB97M-V single point, with a search for lower electronic states (86 atoms): 58 s on one H100.", "rev-vdW-DF2 single points on 4 structures in the DFT code, with a search for lower electronic states (86 atoms): 285 s on 16 vCPUs (AMD EPYC).", "RPBE single points on 4 structures in the DFT code, with a search for lower electronic states (86 atoms): 268 s on 16 vCPUs (AMD EPYC).", "HSE06-D3(BJ) single points on 4 structures in the DFT code, with a search for lower electronic states (86 atoms): 82 s on one H100.", "ωB97M-V single points on 4 structures in the DFT code, with a search for lower electronic states (86 atoms): 200 s on one H100."]}